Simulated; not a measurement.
{"series": "on α-cristobalite SiO₂(101) with 4.9 single silanols per nm²: SiH₃L binds at O–H and loses L as HL", "what_changes": "the ligand L", "about": "These values are gathered from the members' own records, and the series may have further members that aren't given here. A pair of members is compared in the methods that have both. The methods disagree on it if two put it in opposite orders, each by more than any stated margin, and it's otherwise too close to tell if one is within that margin. Signs are counted likewise. A percentage is null where the mean size is within the margin. Agreement between methods doesn't show that they're right.", "quantities": [{"quantity": "the barrier from the lowest earlier minimum on the surface to the saddle, in eV", "methods_and_checks": ["Plane-wave PAW DFT on slabs in the DFT code, with no zero-point terms. A learned potential proposed the structures, r²SCAN+rVV10 converged them, and any other method is a single point on those. This sort of step missed our check against measurements. Against 4 measured apparent activation energies, of silanes with silica's OH and of water with Al–CH₃, with zero-point terms added, r²SCAN+rVV10 was off by 0.27 eV on average (31% of their mean size), and too low in 2. On the same structures the error was 0.26 eV (30%) in HSE06-D3(BJ), 0.28 eV (33%) in rev-vdW-DF2, 0.48 eV (56%) in RPBE. Of 5 differences over 0.3 eV between those cases, r²SCAN+rVV10 had the right sign in 3, and was off by 0.45 eV (55%) on average. One reference was measured in supercritical CO₂, and one is our slope through two measured rates. No barrier of a metal precursor, or on a nitride, was checked. As a rough test of energies, one molecule's ligand exchanges in r²SCAN+rVV10 released this share of a whole cycle's measured heat, which includes the film's condensation: 72% for Al₂O₃. RPBE has no dispersion term, so can put a state that dispersion binds, as it does a large adsorbed molecule, far too high. The methods' agreement is therefore also counted without it. A value “on a cluster” is a hybrid's on the slab, corrected to the named method on a cluster that is cut from it, and so isn't independent of that hybrid's."], "members": [{"member": "NSi₂H₆", "r²SCAN+rVV10": 0.81, "CCSD(T) on a cluster": 0.86, "HSE06-D3(BJ)": 0.87, "rev-vdW-DF2": 0.72, "RPBE": 0.98, "ωB97M-V": 0.82}, {"member": "NiPr₂", "r²SCAN+rVV10": 0.35, "CCSD(T) on a cluster": 0.36, "HSE06-D3(BJ)": 0.38, "rev-vdW-DF2": 0.32, "RPBE": 0.46, "ωB97M-V": 0.32}, {"member": "SiH₃", "note": "Its own record lists a doubt.", "r²SCAN+rVV10": 1.73, "CCSD(T) on a cluster": 1.96, "HSE06-D3(BJ)": 1.76, "rev-vdW-DF2": 1.7, "RPBE": 1.71, "ωB97M-V": 1.86}], "agreement": {"margin": 0.03, "all methods but CCSD(T) on a cluster and RPBE": {"on_each_member's_sign": {"agree": 3, "disagree": 0}, "on_each_pair's_order": {"agree": 3, "disagree": 0}}, "all methods": {"on_each_member's_sign": {"agree": 3, "disagree": 0}, "on_each_pair's_order": {"agree": 3, "disagree": 0}}, "HSE06-D3(BJ) against r²SCAN+rVV10": {"on_each_member's_sign": {"agree": 3, "disagree": 0}, "on_each_pair's_order": {"agree": 3, "disagree": 0}, "mean_difference": 0.04, "mean_absolute_difference_as_percent_of_the_mean_size": 4.2, "mean_absolute_difference_in_changes_between_members_as_percent_of_their_mean_size": 2.2}, "rev-vdW-DF2 against r²SCAN+rVV10": {"on_each_member's_sign": {"agree": 3, "disagree": 0}, "on_each_pair's_order": {"agree": 3, "disagree": 0}, "mean_difference": -0.05, "mean_absolute_difference_as_percent_of_the_mean_size": 5.2, "mean_absolute_difference_in_changes_between_members_as_percent_of_their_mean_size": 4.3}, "ωB97M-V against r²SCAN+rVV10": {"on_each_member's_sign": {"agree": 3, "disagree": 0}, "on_each_pair's_order": {"agree": 3, "disagree": 0}, "mean_difference": 0.0367, "mean_absolute_difference_as_percent_of_the_mean_size": 5.9, "mean_absolute_difference_in_changes_between_members_as_percent_of_their_mean_size": 11.6}, "CCSD(T) on a cluster against r²SCAN+rVV10": {"on_each_member's_sign": {"agree": 3, "disagree": 0}, "on_each_pair's_order": {"agree": 3, "disagree": 0}, "mean_difference": 0.0967, "mean_absolute_difference_as_percent_of_the_mean_size": 10.0, "mean_absolute_difference_in_changes_between_members_as_percent_of_their_mean_size": 15.9}, "RPBE against r²SCAN+rVV10": {"on_each_member's_sign": {"agree": 3, "disagree": 0}, "on_each_pair's_order": {"agree": 3, "disagree": 0}, "mean_difference": 0.0867, "mean_absolute_difference_as_percent_of_the_mean_size": 10.4, "mean_absolute_difference_in_changes_between_members_as_percent_of_their_mean_size": 13.8}}}, {"quantity": "the largest rise on the whole way from the reactants to the products, any desorption included, in eV", "methods_and_checks": ["Plane-wave PAW DFT on slabs in the DFT code, with no zero-point terms. A learned potential proposed the structures, r²SCAN+rVV10 converged them, and any other method is a single point on those. This sort of step missed our check against measurements. Against 4 measured apparent activation energies, of silanes with silica's OH and of water with Al–CH₃, with zero-point terms added, r²SCAN+rVV10 was off by 0.27 eV on average (31% of their mean size), and too low in 2. On the same structures the error was 0.26 eV (30%) in HSE06-D3(BJ), 0.28 eV (33%) in rev-vdW-DF2, 0.48 eV (56%) in RPBE. Of 5 differences over 0.3 eV between those cases, r²SCAN+rVV10 had the right sign in 3, and was off by 0.45 eV (55%) on average. One reference was measured in supercritical CO₂, and one is our slope through two measured rates. No barrier of a metal precursor, or on a nitride, was checked. As a rough test of energies, one molecule's ligand exchanges in r²SCAN+rVV10 released this share of a whole cycle's measured heat, which includes the film's condensation: 72% for Al₂O₃. RPBE has no dispersion term, so can put a state that dispersion binds, as it does a large adsorbed molecule, far too high. The methods' agreement is therefore also counted without it. A value “on a cluster” is a hybrid's on the slab, corrected to the named method on a cluster that is cut from it, and so isn't independent of that hybrid's."], "members": [{"member": "NSi₂H₆", "r²SCAN+rVV10": 0.81, "CCSD(T) on a cluster": 0.86, "HSE06-D3(BJ)": 0.87, "rev-vdW-DF2": 0.72, "RPBE": 1.17, "ωB97M-V": 0.82}, {"member": "NiPr₂", "r²SCAN+rVV10": 0.45, "CCSD(T) on a cluster": 0.46, "HSE06-D3(BJ)": 0.44, "rev-vdW-DF2": 0.34, "RPBE": 0.74, "ωB97M-V": 0.5}, {"member": "SiH₃", "note": "Its own record lists a doubt.", "r²SCAN+rVV10": 1.73, "CCSD(T) on a cluster": 1.96, "HSE06-D3(BJ)": 1.76, "rev-vdW-DF2": 1.7, "RPBE": 1.96, "ωB97M-V": 1.86}], "agreement": {"margin": 0.03, "all methods but CCSD(T) on a cluster and RPBE": {"on_each_member's_sign": {"agree": 3, "disagree": 0}, "on_each_pair's_order": {"agree": 3, "disagree": 0}}, "all methods": {"on_each_member's_sign": {"agree": 3, "disagree": 0}, "on_each_pair's_order": {"agree": 3, "disagree": 0}}, "HSE06-D3(BJ) against r²SCAN+rVV10": {"on_each_member's_sign": {"agree": 3, "disagree": 0}, "on_each_pair's_order": {"agree": 3, "disagree": 0}, "mean_difference": 0.0267, "mean_absolute_difference_as_percent_of_the_mean_size": 3.3, "mean_absolute_difference_in_changes_between_members_as_percent_of_their_mean_size": 5.5}, "rev-vdW-DF2 against r²SCAN+rVV10": {"on_each_member's_sign": {"agree": 3, "disagree": 0}, "on_each_pair's_order": {"agree": 3, "disagree": 0}, "mean_difference": -0.0767, "mean_absolute_difference_as_percent_of_the_mean_size": 7.7, "mean_absolute_difference_in_changes_between_members_as_percent_of_their_mean_size": 6.2}, "ωB97M-V against r²SCAN+rVV10": {"on_each_member's_sign": {"agree": 3, "disagree": 0}, "on_each_pair's_order": {"agree": 3, "disagree": 0}, "mean_difference": 0.0633, "mean_absolute_difference_as_percent_of_the_mean_size": 6.4, "mean_absolute_difference_in_changes_between_members_as_percent_of_their_mean_size": 9.4}, "CCSD(T) on a cluster against r²SCAN+rVV10": {"on_each_member's_sign": {"agree": 3, "disagree": 0}, "on_each_pair's_order": {"agree": 3, "disagree": 0}, "mean_difference": 0.0967, "mean_absolute_difference_as_percent_of_the_mean_size": 9.7, "mean_absolute_difference_in_changes_between_members_as_percent_of_their_mean_size": 17.2}, "RPBE against r²SCAN+rVV10": {"on_each_member's_sign": {"agree": 3, "disagree": 0}, "on_each_pair's_order": {"agree": 3, "disagree": 0}, "mean_difference": 0.293, "mean_absolute_difference_as_percent_of_the_mean_size": 29.4, "mean_absolute_difference_in_changes_between_members_as_percent_of_their_mean_size": 10.2}}}, {"quantity": "the saddle's energy from the gas, in eV", "methods_and_checks": ["Plane-wave PAW DFT on slabs in the DFT code, with no zero-point terms. A learned potential proposed the structures, r²SCAN+rVV10 converged them, and any other method is a single point on those. This sort of step missed our check against measurements. Against 4 measured apparent activation energies, of silanes with silica's OH and of water with Al–CH₃, with zero-point terms added, r²SCAN+rVV10 was off by 0.27 eV on average (31% of their mean size), and too low in 2. On the same structures the error was 0.26 eV (30%) in HSE06-D3(BJ), 0.28 eV (33%) in rev-vdW-DF2, 0.48 eV (56%) in RPBE. Of 5 differences over 0.3 eV between those cases, r²SCAN+rVV10 had the right sign in 3, and was off by 0.45 eV (55%) on average. One reference was measured in supercritical CO₂, and one is our slope through two measured rates. No barrier of a metal precursor, or on a nitride, was checked. As a rough test of energies, one molecule's ligand exchanges in r²SCAN+rVV10 released this share of a whole cycle's measured heat, which includes the film's condensation: 72% for Al₂O₃. RPBE has no dispersion term, so can put a state that dispersion binds, as it does a large adsorbed molecule, far too high. The methods' agreement is therefore also counted without it. A value “on a cluster” is a hybrid's on the slab, corrected to the named method on a cluster that is cut from it, and so isn't independent of that hybrid's."], "members": [{"member": "NSi₂H₆", "r²SCAN+rVV10": 0.3, "CCSD(T) on a cluster": 0.34, "HSE06-D3(BJ)": 0.22, "rev-vdW-DF2": 0.23, "RPBE": 1.17, "ωB97M-V": 0.29}, {"member": "NiPr₂", "r²SCAN+rVV10": -0.47, "CCSD(T) on a cluster": -0.46, "HSE06-D3(BJ)": -0.47, "rev-vdW-DF2": -0.43, "RPBE": 0.74, "ωB97M-V": -0.5}, {"member": "SiH₃", "note": "Its own record lists a doubt.", "r²SCAN+rVV10": 1.39, "CCSD(T) on a cluster": 1.57, "HSE06-D3(BJ)": 1.33, "rev-vdW-DF2": 1.4, "RPBE": 1.96, "ωB97M-V": 1.48}], "agreement": {"margin": 0.03, "all methods but CCSD(T) on a cluster and RPBE": {"on_each_member's_sign": {"agree": 3, "disagree": 0}, "on_each_pair's_order": {"agree": 3, "disagree": 0}}, "all methods": {"on_each_member's_sign": {"agree": 2, "disagree": 1}, "on_each_pair's_order": {"agree": 3, "disagree": 0}}, "HSE06-D3(BJ) against r²SCAN+rVV10": {"on_each_member's_sign": {"agree": 3, "disagree": 0}, "on_each_pair's_order": {"agree": 3, "disagree": 0}, "mean_difference": -0.0467, "mean_absolute_difference_as_percent_of_the_mean_size": 6.5, "mean_absolute_difference_in_changes_between_members_as_percent_of_their_mean_size": 4.3}, "rev-vdW-DF2 against r²SCAN+rVV10": {"on_each_member's_sign": {"agree": 3, "disagree": 0}, "on_each_pair's_order": {"agree": 3, "disagree": 0}, "mean_difference": -0.00667, "mean_absolute_difference_as_percent_of_the_mean_size": 5.6, "mean_absolute_difference_in_changes_between_members_as_percent_of_their_mean_size": 5.9}, "ωB97M-V against r²SCAN+rVV10": {"on_each_member's_sign": {"agree": 3, "disagree": 0}, "on_each_pair's_order": {"agree": 3, "disagree": 0}, "mean_difference": 0.0167, "mean_absolute_difference_as_percent_of_the_mean_size": 6.0, "mean_absolute_difference_in_changes_between_members_as_percent_of_their_mean_size": 6.5}, "CCSD(T) on a cluster against r²SCAN+rVV10": {"on_each_member's_sign": {"agree": 3, "disagree": 0}, "on_each_pair's_order": {"agree": 3, "disagree": 0}, "mean_difference": 0.0767, "mean_absolute_difference_as_percent_of_the_mean_size": 10.6, "mean_absolute_difference_in_changes_between_members_as_percent_of_their_mean_size": 9.1}, "RPBE against r²SCAN+rVV10": {"on_each_member's_sign": {"agree": 2, "disagree": 1}, "on_each_pair's_order": {"agree": 3, "disagree": 0}, "mean_difference": 0.883, "mean_absolute_difference_as_percent_of_the_mean_size": 122.7, "mean_absolute_difference_in_changes_between_members_as_percent_of_their_mean_size": 34.4}}}, {"quantity": "the adsorption energy, in eV", "methods_and_checks": ["Plane-wave PAW DFT on slabs in the DFT code, with no zero-point terms. A learned potential proposed the structures, r²SCAN+rVV10 converged them, and any other method is a single point on those. This sort of step missed our check against measurements. Against 4 measured apparent activation energies, of silanes with silica's OH and of water with Al–CH₃, with zero-point terms added, r²SCAN+rVV10 was off by 0.27 eV on average (31% of their mean size), and too low in 2. On the same structures the error was 0.26 eV (30%) in HSE06-D3(BJ), 0.28 eV (33%) in rev-vdW-DF2, 0.48 eV (56%) in RPBE. Of 5 differences over 0.3 eV between those cases, r²SCAN+rVV10 had the right sign in 3, and was off by 0.45 eV (55%) on average. One reference was measured in supercritical CO₂, and one is our slope through two measured rates. No barrier of a metal precursor, or on a nitride, was checked. As a rough test of energies, one molecule's ligand exchanges in r²SCAN+rVV10 released this share of a whole cycle's measured heat, which includes the film's condensation: 72% for Al₂O₃. RPBE has no dispersion term, so can put a state that dispersion binds, as it does a large adsorbed molecule, far too high. The methods' agreement is therefore also counted without it. A value “on a cluster” is a hybrid's on the slab, corrected to the named method on a cluster that is cut from it, and so isn't independent of that hybrid's."], "members": [{"member": "NSi₂H₆", "r²SCAN+rVV10": -0.51, "CCSD(T) on a cluster": -0.52, "HSE06-D3(BJ)": -0.65, "rev-vdW-DF2": -0.49, "RPBE": 0.19, "ωB97M-V": -0.53}, {"member": "NiPr₂", "r²SCAN+rVV10": -0.82, "CCSD(T) on a cluster": -0.82, "HSE06-D3(BJ)": -0.85, "rev-vdW-DF2": -0.75, "RPBE": 0.27, "ωB97M-V": -0.82}, {"member": "SiH₃", "note": "Its own record lists a doubt.", "r²SCAN+rVV10": -0.34, "CCSD(T) on a cluster": -0.39, "HSE06-D3(BJ)": -0.43, "rev-vdW-DF2": -0.31, "RPBE": 0.25, "ωB97M-V": -0.39}], "agreement": {"margin": 0.03, "all methods but CCSD(T) on a cluster and RPBE": {"on_each_member's_sign": {"agree": 3, "disagree": 0}, "on_each_pair's_order": {"agree": 3, "disagree": 0}}, "all methods": {"on_each_member's_sign": {"agree": 0, "disagree": 3}, "on_each_pair's_order": {"agree": 1, "disagree": 1, "too_close_to_tell": 1}}, "HSE06-D3(BJ) against r²SCAN+rVV10": {"on_each_member's_sign": {"agree": 3, "disagree": 0}, "on_each_pair's_order": {"agree": 3, "disagree": 0}, "mean_difference": -0.0867, "mean_absolute_difference_as_percent_of_the_mean_size": 15.6, "mean_absolute_difference_in_changes_between_members_as_percent_of_their_mean_size": 22.9}, "rev-vdW-DF2 against r²SCAN+rVV10": {"on_each_member's_sign": {"agree": 3, "disagree": 0}, "on_each_pair's_order": {"agree": 3, "disagree": 0}, "mean_difference": 0.04, "mean_absolute_difference_as_percent_of_the_mean_size": 7.2, "mean_absolute_difference_in_changes_between_members_as_percent_of_their_mean_size": 10.4}, "ωB97M-V against r²SCAN+rVV10": {"on_each_member's_sign": {"agree": 3, "disagree": 0}, "on_each_pair's_order": {"agree": 3, "disagree": 0}, "mean_difference": -0.0233, "mean_absolute_difference_as_percent_of_the_mean_size": 4.2, "mean_absolute_difference_in_changes_between_members_as_percent_of_their_mean_size": 10.4}, "CCSD(T) on a cluster against r²SCAN+rVV10": {"on_each_member's_sign": {"agree": 3, "disagree": 0}, "on_each_pair's_order": {"agree": 3, "disagree": 0}, "mean_difference": -0.02, "mean_absolute_difference_as_percent_of_the_mean_size": 3.6, "mean_absolute_difference_in_changes_between_members_as_percent_of_their_mean_size": 10.4}, "RPBE against r²SCAN+rVV10": {"on_each_member's_sign": {"agree": 0, "disagree": 3}, "on_each_pair's_order": {"agree": 1, "disagree": 1, "too_close_to_tell": 1}, "mean_difference": 0.793, "mean_absolute_difference_as_percent_of_the_mean_size": 142.5, "mean_absolute_difference_in_changes_between_members_as_percent_of_their_mean_size": 104.2}}}, {"quantity": "the reaction energy, in eV", "methods_and_checks": ["Plane-wave PAW DFT on slabs in the DFT code, with no zero-point terms. A learned potential proposed the structures, r²SCAN+rVV10 converged them, and any other method is a single point on those. This sort of step missed our check against measurements. Against 4 measured apparent activation energies, of silanes with silica's OH and of water with Al–CH₃, with zero-point terms added, r²SCAN+rVV10 was off by 0.27 eV on average (31% of their mean size), and too low in 2. On the same structures the error was 0.26 eV (30%) in HSE06-D3(BJ), 0.28 eV (33%) in rev-vdW-DF2, 0.48 eV (56%) in RPBE. Of 5 differences over 0.3 eV between those cases, r²SCAN+rVV10 had the right sign in 3, and was off by 0.45 eV (55%) on average. One reference was measured in supercritical CO₂, and one is our slope through two measured rates. No barrier of a metal precursor, or on a nitride, was checked. As a rough test of energies, one molecule's ligand exchanges in r²SCAN+rVV10 released this share of a whole cycle's measured heat, which includes the film's condensation: 72% for Al₂O₃. RPBE has no dispersion term, so can put a state that dispersion binds, as it does a large adsorbed molecule, far too high. The methods' agreement is therefore also counted without it. A value “on a cluster” is a hybrid's on the slab, corrected to the named method on a cluster that is cut from it, and so isn't independent of that hybrid's."], "members": [{"member": "NSi₂H₆", "r²SCAN+rVV10": -0.48, "CCSD(T) on a cluster": -0.51, "HSE06-D3(BJ)": -0.53, "rev-vdW-DF2": -0.45, "RPBE": -0.4, "ωB97M-V": -0.5}, {"member": "NiPr₂", "r²SCAN+rVV10": -0.75, "CCSD(T) on a cluster": -0.78, "HSE06-D3(BJ)": -0.78, "rev-vdW-DF2": -0.69, "RPBE": -0.7, "ωB97M-V": -0.74}, {"member": "SiH₃", "note": "Its own record lists a doubt.", "r²SCAN+rVV10": -1.01, "CCSD(T) on a cluster": -1.12, "HSE06-D3(BJ)": -0.96, "rev-vdW-DF2": -0.94, "RPBE": -0.65, "ωB97M-V": -1.11}], "agreement": {"margin": 0.03, "all methods but CCSD(T) on a cluster and RPBE": {"on_each_member's_sign": {"agree": 3, "disagree": 0}, "on_each_pair's_order": {"agree": 3, "disagree": 0}}, "all methods": {"on_each_member's_sign": {"agree": 3, "disagree": 0}, "on_each_pair's_order": {"agree": 2, "disagree": 1}}, "HSE06-D3(BJ) against r²SCAN+rVV10": {"on_each_member's_sign": {"agree": 3, "disagree": 0}, "on_each_pair's_order": {"agree": 3, "disagree": 0}, "mean_difference": -0.01, "mean_absolute_difference_as_percent_of_the_mean_size": 5.8, "mean_absolute_difference_in_changes_between_members_as_percent_of_their_mean_size": 18.9}, "rev-vdW-DF2 against r²SCAN+rVV10": {"on_each_member's_sign": {"agree": 3, "disagree": 0}, "on_each_pair's_order": {"agree": 3, "disagree": 0}, "mean_difference": 0.0533, "mean_absolute_difference_as_percent_of_the_mean_size": 7.1, "mean_absolute_difference_in_changes_between_members_as_percent_of_their_mean_size": 7.5}, "ωB97M-V against r²SCAN+rVV10": {"on_each_member's_sign": {"agree": 3, "disagree": 0}, "on_each_pair's_order": {"agree": 3, "disagree": 0}, "mean_difference": -0.0367, "mean_absolute_difference_as_percent_of_the_mean_size": 5.8, "mean_absolute_difference_in_changes_between_members_as_percent_of_their_mean_size": 20.8}, "CCSD(T) on a cluster against r²SCAN+rVV10": {"on_each_member's_sign": {"agree": 3, "disagree": 0}, "on_each_pair's_order": {"agree": 3, "disagree": 0}, "mean_difference": -0.0567, "mean_absolute_difference_as_percent_of_the_mean_size": 7.6, "mean_absolute_difference_in_changes_between_members_as_percent_of_their_mean_size": 15.1}, "RPBE against r²SCAN+rVV10": {"on_each_member's_sign": {"agree": 3, "disagree": 0}, "on_each_pair's_order": {"agree": 2, "disagree": 1}, "mean_difference": 0.163, "mean_absolute_difference_as_percent_of_the_mean_size": 21.9, "mean_absolute_difference_in_changes_between_members_as_percent_of_their_mean_size": 58.5}}}]}